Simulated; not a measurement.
{"formula": "ScRu4Sn3", "space_group": "I4/mmm", "property": "Mössbauer parameters", "of": {"nucleus": "99Ru"}, "method": {"name": "r²SCAN", "program": "dft", "known_error": "In our tests its isomer shifts missed 11 measured ones by 0.06 mm/s on average, of a range of 1.9."}, "notes": ["The parameters are for atoms at rest. Velocities are for the γ ray of 89.4 keV. The coupling is eQVzz, for the excited level's tabulated quadrupole moment Q of +231 mb (Stone, IAEA, INDC(NDS)-0833, 2021).", "The isomer shift is against Ru metal, from the density at the nucleus by a straight line that is fitted to the measured shifts of 11 sites. Four of those are complex ions, which we calculated in salts of our own choice. We haven't compared this nucleus's calculated couplings with measured ones.", "Spin–orbit coupling is left out, which can move the gradients at and beside Sn. In our tests it moved some heavy elements' by next to nothing, and Bi's in Bi₂Se₃ by over half."], "caution": "Some of these results are doubtful; see the notes after them.", "values": {"sites": {"Ru": {"isomer_shift_mm_per_s": -0.68, "quadrupole_coupling_mm_per_s": 0.07, "Vzz_1e21_V_per_m2": 0.9, "asymmetry": 0.07, "Vzz_axis": "at right angles to c"}}}, "structure": {"cell": {"a": 4.514, "c": 12.753}, "sites": [["Sc", "2a", 0, 0, 0], ["Ru", "8g", 0, 0.5, 0.1287], ["Sn", "2b", 0, 0, 0.5], ["Sn", "4e", 0, 0, 0.2469]], "relaxed_in": "r²SCAN", "starting_structure": "a calculated one from the Alexandria database"}, "ground_state": {"method": "r²SCAN", "program": "dft", "energy_above_hull_meV_per_atom": 0, "magnetic_order": "none"}, "notes_on_the_results": {"notes": ["At Ru, a coarser mesh of k-points changes the quadrupole coupling by 0.01 mm/s.", "By Löwdin's projections, Ru's d orbitals hold 7.66 electrons, and dxy + dx²−y² − (dxz + dyz)/2 − dz² is +0.04, with z along the axis of Vzz. These counts move charge from anions to cations, so they compare only between sites with like neighbours, and to about 0.03 electron. A positive imbalance makes Vzz more positive, but uneven p orbitals, which aren't counted, often outweigh it."]}, "run_times": {"this_property": ["r²SCAN single point with electric field gradients (8 atoms, 3,087 k-points): 13 s on 16 vCPUs (AMD EPYC).", "r²SCAN single point with electric field gradients (8 atoms, 1,600 k-points): 17 s on 4 vCPUs (AMD EPYC).", "r²SCAN single point (8 atoms, 800 k-points): 18 s on 4 vCPUs (AMD EPYC).", "Together these used 5.8 vCPU-minutes."]}}